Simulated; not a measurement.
{"formula": "Sr3As2", "space_group": "P-3m1", "property": "phonon spectrum", "method": {"name": "harmonic phonons by finite displacements in r²SCAN+rVV10", "program": "The DFT code for the forces and phonopy 4.13 for the interpolation, with our own scripts for the force constants and sums", "known_error": "In our tests of r²SCAN on insulators without moments, the highest optical frequency at Γ, without any longitudinal shift, was typically 1.3% from the measured one (91 crystals) and the entropy at 298 K 1.2% (62), with nine in ten within about 6 and 4%, but one soft polar mode was 30% too low."}, "notes": ["The force constants are from frozen waves at 4 distinct wavevectors, on a superlattice that is at least 10 Å across.", "The LO–TO splitting is from Born charges and ε∞ found by perturbation theory with r²SCAN.", "The optical frequencies at Γ are without the shift of the longitudinal modes.", "The sums over the modes are given whether or not the crystal survives to each temperature, and leave out anharmonicity and thermal expansion.", "An instability between the calculated wavevectors could be missed, as could a weak one to a uniform strain.", "The Debye temperature is that of a Debye spectrum with the same mean frequency, and can lie far from the usual one, which rests on the sound waves.", "Wavevectors q are in the reciprocal axes of the conventional cell."], "caution": "Some of these results are doubtful; see the notes after them.", "values": {"has_imaginary_modes": false, "highest_frequency_cm-1": 202, "optical_frequencies_at_gamma_cm-1": [91, 91, 104, 104, 109, 110, 121, 131, 160, 160, 166, 166], "highest_longitudinal_frequency_at_gamma_cm-1": 202, "frequencies_at_zone_boundary_cm-1": {"L": [24, 60, 74, 79, 92, 97, 103, 108, 125, 142, 147, 159, 160, 163, 172], "A": [51, 51, 53, 71, 71, 83, 108, 108, 113, 149, 162, 162, 163, 165, 165], "M": [53, 61, 77, 78, 78, 107, 107, 110, 127, 131, 140, 155, 160, 168, 172]}, "dispersion_cm-1": {"(ζ, 0, 0)": {"ζ = 0": [0, 0, 0, 91, 91, 104, 109, 110, 116, 121, 131, 160, 166, 166, 202], "ζ = 1/8*": [20, 24, 38, 89, 89, 101, 104, 112, 119, 123, 131, 159, 165, 166, 199], "ζ = 1/4*": [39, 45, 68, 81, 86, 95, 106, 112, 117, 130, 134, 157, 162, 167, 191], "ζ = 3/8*": [54, 60, 64, 81, 85, 103, 106, 112, 116, 130, 147, 154, 155, 167, 180], "ζ = 1/2": [53, 61, 77, 78, 78, 107, 107, 110, 127, 131, 140, 155, 160, 168, 172]}, "(ζ, ζ, 0)": {"ζ = 0": [0, 0, 0, 91, 91, 104, 109, 110, 116, 121, 131, 160, 166, 166, 202], "ζ = 1/6*": [35, 60, 70, 73, 88, 103, 105, 111, 115, 130, 135, 160, 160, 166, 187], "ζ = 1/4*": [44, 59, 60, 83, 103, 105, 110, 115, 118, 128, 144, 148, 164, 165, 173], "ζ = 1/3*": [43, 53, 53, 96, 96, 106, 119, 122, 122, 133, 133, 154, 154, 167, 168], "ζ = 1/2": [53, 61, 77, 78, 78, 107, 107, 110, 127, 131, 140, 155, 160, 168, 172]}, "(0, 0, ζ)": {"ζ = 0": [0, 0, 0, 91, 91, 104, 104, 109, 121, 131, 160, 160, 166, 166, 168], "ζ = 1/8*": [16, 16, 16, 89, 89, 105, 105, 109, 114, 136, 160, 160, 166, 166, 167], "ζ = 1/4*": [31, 31, 31, 83, 83, 102, 106, 106, 111, 143, 161, 161, 166, 166, 166], "ζ = 3/8*": [44, 44, 46, 76, 76, 90, 107, 107, 113, 148, 161, 161, 164, 165, 165], "ζ = 1/2": [51, 51, 53, 71, 71, 83, 108, 108, 113, 149, 162, 162, 163, 165, 165]}}, "density_of_states": {"bin_width_cm-1": 10, "percent_of_modes": [0, 1, 1, 2, 3, 4, 6, 5, 7, 7, 11, 8, 6, 6, 4, 7, 13, 4, 2, 1]}, "mean_frequency_cm-1": 113, "mean_frequency_by_element_cm-1": {"Sr": 105, "As": 125}, "debye_temperature_of_the_mean_frequency_K": 217, "widest_gap_cm-1": 0, "zero_point_energy_meV_per_atom": 21.1, "vibrational_free_energy_meV_per_atom": {"50 K": 20, "100 K": 13, "200 K": -14, "298 K": -53, "600 K": -217, "1000 K": -494}, "vibrational_entropy_J_per_K_mol_atoms": {"50 K": 7.0, "100 K": 18.1, "200 K": 33.3, "298 K": 42.8, "600 K": 60.0, "1000 K": 72.7}, "isochoric_heat_capacity_J_per_K_mol_atoms": {"50 K": 11.6, "100 K": 19.8, "200 K": 23.4, "298 K": 24.3, "600 K": 24.8, "1000 K": 24.9}, "isochoric_specific_heat_at_298_K_J_per_g_K": 0.294, "mean_on_site_force_constant_N_per_m": {"Sr": 67, "As": 76}, "rms_displacement_along_one_axis_at_298_K_Å": null, "rms_displacement_along_one_axis_at_0_K_Å": null, "rms_displacement_by_axis_at_298_K_Å": null}, "structure": {"cell": {"a": 5.211, "c": 6.88}, "sites": [["Sr", "1a", 0, 0, 0], ["Sr", "2d", "1/3", "2/3", 0.3175], ["As", "2d", "1/3", "2/3", 0.7819]], "relaxed_in": "r²SCAN+rVV10", "starting_structure": "a calculated one from the Alexandria database"}, "ground_state": {"method": "r²SCAN+rVV10", "program": "dft", "energy_above_hull_meV_per_atom": 26, "magnetic_order": "none"}, "notes_on_the_results": {"notes": ["No mode is imaginary at the wavevectors that were calculated. Between them the interpolation dips to 8i cm⁻¹ in a few modes, which is probably its own error. Calculated directly at q = (1/6, 1/6, 1/2), where it gave 6i, the lowest mode is 11 cm⁻¹.", "The zone's boundary is listed only where a wave doubles the cell. The softest mode there has 80% of its kinetic energy on Sr and 20% on As. Sr moves furthest.", "The spectrum has no gap wider than 6 cm⁻¹.", "The displacements are unsettled and may be far off, and the sums at 50 to 200 K are less sure than the rest, since they rest on the longest waves, which the interpolation makes too soft.", "The dispersion's lines are in the reciprocal axes of the conventional cell, and run from Γ up to the wave that doubles the primitive cell. A point with * is interpolated, which is least sure for the lowest branches, and can make a real mode imaginary. At ζ = 0 the longitudinal modes have their shift for that direction. Here the interpolation may well make the lowest modes too soft.", "The remaining notes are on the crystal's structure and ground state.", "The crystal lies 26 meV per atom above another structure of this formula, one built by analogy with a form of Sc₃As₂, in space group Pnma.", "At its size, the gap in r²SCAN+rVV10 is typically 20 to 40% too narrow, by our tests, and can be under half the real one."]}, "run_times": {"this_property": ["r²SCAN+rVV10 single point, 2 runs (5 atoms): 15 s (384 k-points) and 31 s (450 k-points) on 4 vCPUs (Intel Xeon).", "r²SCAN+rVV10 single point, 26 runs: from 15 s (5 atoms, 384 k-points) to 2.6 min (30 atoms, 75 k-points) on 16 vCPUs, summing to 18 min.", "r²SCAN DFPT permittivity and Born charges with their ground state (5 atoms, 144 k-points, further k-points of its own for the field's response): 71 s on 4 vCPUs (Intel Xeon).", "phonopy, phonon spectrum and thermal properties from given force constants (5 atoms): 1 s on 4 vCPUs (AMD EPYC).", "phonopy, phonon density of states from given force constants (5 atoms): 1 s on 4 vCPUs (AMD EPYC).", "phonopy, phonon dispersion from given force constants (5 atoms): 1 s on 4 vCPUs (AMD EPYC).", "Together these used 4.9 vCPU-hours."]}}